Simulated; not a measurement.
{"formula": "ErS2", "space_group": "P4/nmm", "property": "relaxed structure and formation energy", "method": {"name": "r²SCAN", "program": "our DFT code", "known_error": "On compounds of trivalent lanthanides with 4f in the core in our tests, it missed measured volumes by 1.5% and five formation enthalpies by 0.1 eV per atom on average. Its competing phases and elements may have used any of our builds. Put on one zero, their energies agreed within 0.13 meV per atom in nine of ten, but about one magnetic run in fifty ended in another state."}, "notes": ["A learned potential took the relaxation's first steps, and DFT finished it. No distortion of lower symmetry was looked for, except any that an order of spins or orbitals brings, so the crystal may be unstable against one.", "The hull is built from a list of measured and predicted phases of these elements, in the same method. Most of those were relaxed by a learned potential and then loosely by DFT, which in a few left the potential's cell as it was.", "The states at the Fermi level are averaged over about 0.1 eV.", "A label such as S1 counts that element's sites, in the structure's order.", "The formation energy is relative to hcp Er (taken without spin, though weak 5d moments would lower that metal by about 20 meV per atom in r²SCAN with 4f frozen) and orthorhombic S₈.", "A real form can lie above another if it is made at high pressure or temperature. DFT can also misrank two forms, as r²SCAN puts rutile above anatase, and hcp Co above bcc.", "Er is calculated as trivalent, with its 4f electrons held in the core, so their moment and levels are left out. Its PAW file is pslibrary's, regenerated with an added f projector that was set by agreement with VASP.", "Holding 4f in the core leaves false steps in formation energy from one lanthanide to the next. The energy above the hull mostly cancels these steps. A frozen 4f shell overstates the lanthanides' contraction."], "structure": {"origin_choice": 2, "cell": {"a": 3.825, "c": 7.849}, "sites": [["Er", "2c", 0.25, 0.25, 0.2733], ["S", "2a", 0.75, 0.25, 0], ["S", "2c", 0.25, 0.25, 0.6317]], "relaxed_in": "r²SCAN", "before_relaxation": {"source": "a calculated one from the Materials Project", "space_group": "P4/nmm", "origin_choice": 2, "cell": {"a": 3.821, "c": 7.862}, "sites": [["Er", "2c", 0.25, 0.25, 0.2732], ["S", "2a", 0.75, 0.25, 0], ["S", "2c", 0.25, 0.25, 0.6314]]}}, "values": {"formation_energy_eV_per_atom": -1.911, "energy_above_hull_meV_per_atom": 94, "band_gap_eV": 0.0, "states_at_fermi_level_per_eV_per_atom": 0.12, "unenhanced_sommerfeld_coefficient_mJ_per_K2_per_mol_of_atoms": 0.29, "density_g_per_cm3": 6.69, "volume_Å3_per_atom": 19.14, "magnetic_order_without_4f_moments": "none", "dimensions_of_bonding": 3, "is_polar": false, "nearest_neighbours_Å": {"S–S": 2.7, "Er–S": 2.81}, "neighbours": {"Er": "9 S (5 at 2.81 and 4 at 2.87 Å)", "S1": "4 S at 2.70 Å and 4 Er at 2.87 Å", "S2": "5 Er at 2.81 Å"}, "shortest_distances_of_other_pairs_Å": {"Er–Er": 3.83}, "lowest_mixture_of_other_formulas": [{"formula": "Er2S3", "space_group": "Ia-3", "share_of_atoms": 0.833, "formation_energy_eV_per_atom": -2.407, "structure_is_by_analogy": true}, {"formula": "S", "share_of_atoms": 0.167}], "energy_above_that_mixture_meV_per_atom": 94}, "notes_on_the_results": {"notes": ["Through its 9 S, Er shares faces with 4 Er, edges with 8 Er, and corners with 4 Er.", "Another structure of this formula, one from OQMD in space group C2/m, lies 86 meV per atom below the crystal. That structure has a formation energy of −1.998 eV per atom and 22.2 Å³ per atom, and is listed with 6 atoms in its primitive cell. On its own mesh of k-points, that structure's gap is 2.2 eV in r²SCAN.", "The Er₂S₃ in the mixture lies 11 meV per atom below a measured form, which is in space group P2_1/m (COD 1526828).", "The relaxed crystal is itself among the listed phases, one from the Materials Project, and the Materials Project or the COD lists a sample in its space group.", "No lower state came from starting with parallel spins."]}, "run_times": {"relaxation_and_ground_state": ["The learned potential PET-OMat, first guess at the structure, which DFT may not use (6 atoms): 7 s on 4 vCPUs (AMD EPYC).", "Our DFT code, r²SCAN single point, 5 runs (6 atoms): from 4 s (294 k-points, light settings) to 12 s (810 k-points) on 4 vCPUs, summing to 39 s.", "Our DFT code, r²SCAN relaxation (6 atoms, 384 k-points, 5 steps): 15 s on 4 vCPUs (AMD EPYC).", "Our DFT code, r²SCAN relaxation (6 atoms, 810 k-points, 3 steps): 7 s on 16 vCPUs (AMD EPYC).", "Our DFT code, r²SCAN single point with band energies (6 atoms, 384 k-points, bands at 175 k-points): 12 s on 4 vCPUs (AMD EPYC).", "Together these used 6.7 vCPU-minutes."]}}